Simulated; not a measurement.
{"step": "CH3NCH* → CH3NC* + H*", "face": "RuAl(110)", "about": "Part of a network of reactions for the thermal atomic layer deposition of RuAl on itself. The slab was cut from the crystal at rev-vdW-DF2's lattice (a = 2.993 Å), and is 6.3 Å thick, with its lowest 50% of atoms held and Al and Ru outermost. In rev-vdW-DF2 its surface energy is 42% above that of the lowest face that was tried, (100), at chemical potentials midway between those of the film's equilibria with its two neighbouring solids. In rev-vdW-DF2's tests of this slab with Cl, CO and an adatom, a finer k-mesh than the energies' moved an energy of adsorption by up to 0.007 eV (0.4%), a wider cell (where the site was the same) by 0.01 eV (0.6%), and more held layers by 0.05 eV (2.7%), where the percentages are of those energies' mean size. The clean slab has no moment in rev-vdW-DF2, but r²SCAN+rVV10 has a magnetic state that is 1 meV an atom lower, which isn't used.", "method": "Plane-wave PAW DFT in our DFT code. rev-vdW-DF2 made the structures and vibrations, from starts that learned potentials proposed, and r²SCAN+rVV10, optB88-vdW and RPBE are single points on those structures. optB88-vdW is close kin to rev-vdW-DF2, so their agreement shows little, and RPBE has no dispersion, so it binds large fragments too weakly. A star marks what is adsorbed. Each fragment is alone in its cell on a clean face, where a film that grows is crowded and rough. Energies are electronic, with no zero-point energy unless they say so. The slab is Al32Ru32, with its lowest 32 atoms held, in a cell of 1.01 nm² by 22.5 Å, with a dipole correction. Its k-mesh is 2×2 shifted for structures and 3×3 for energies, which are extrapolated from a Gaussian smearing of 0.2 eV. Each energy had a search for lower electronic states. rev-vdW-DF2's also tested for a magnet, and the other methods have spin only where it found one. Wavenumbers are with the slab held still, so by the reduced mass the stretch of a bond to one of its atoms is too low, by up to about half where that atom is much the lighter. Reactants and products are each at their lowest found, and apart, from runs that aren't among those timed here. Atoms count as bonded within 1.22 times the sum of their covalent radii plus 0.1 Å, and hollows of different stacking aren't told apart.", "search": "The learned potential PET-MAD began 18 scans and 40 guesses with the bonds half made, and refined the lowest, which it also tried at 24 other places. Another learned potential climbed from 32 copies of the lowest tops. DFT tried 3 of the lowest paths, and a lower one may exist. Moves between sites and conformers are taken to be faster than the step. One calculator jumped between all these structures, which is the likely cause of any warning on its trajectory's energy.", "known_errors": ["Against 15 barriers of small molecules on Ru, Rh, Ir and NiAl, derived from measurements (three are those of functionals that match molecular beams, one of them RPBE), the mean absolute error was 0.41 eV (46% of the mean size) in rev-vdW-DF2, 0.50 (55%) in r²SCAN+rVV10, 0.35 (39%) in optB88-vdW and 0.16 (18%) in RPBE. On average rev-vdW-DF2 put the 7 from the gas 0.56 eV (77%) too low, the 5 splittings on the surface 0.29 eV (31%) too low and the 3 recombinations 0.28 eV (22%) too high. In rev-vdW-DF2, 29 differences between them of over 0.2 eV (0.87 on average) were 58% off, and 86% had the right sign. So rev-vdW-DF2 missed our pass mark (0.2 eV and 25%, with differences under 50% off and 85% right in sign). RPBE met it. Trends between faces are barely tested. No measured case had a halogen, a precursor or a large ligand, or was on Mo or a silicide.", "A random 162 steps were searched again on PET-MAD alone, about three times as hard and from another seed. In rev-vdW-DF2 its top was over 0.1 eV lower (about 14% of a typical barrier) in 24, and that much higher in 11. Only 10 of the lower ones were converged saddles that lead to the products, and those were at most 0.5 eV lower.", "As a test of the program alone, VASP made r²SCAN+rVV10 single points on the same structures for 1099 steps of smaller fragments without spin. Its barriers differed from our DFT code's by a mean 0.004 eV (0.6% of their mean size), and by at most 0.03."], "outcome": "The top is a saddle that was converged on DFT's forces, with a negative curvature along its mode. DFT relaxations from its two sides gave the structures before and after it. Those could stop at 0.05 eV/Å, so either may be a shelf and no true minimum.", "top_above_the_reactants_eV": {"rev-vdW-DF2": 0.69, "r²SCAN+rVV10": 0.68, "optB88-vdW": 0.76, "RPBE": 0.5, "range": "0.26 eV, 40% of their mean size (0.08 eV without RPBE)"}, "reaction_energy_eV": {"rev-vdW-DF2": -0.06, "r²SCAN+rVV10": -0.14, "optB88-vdW": 0.0, "RPBE": -0.23, "range": "0.23 eV, 214% of their mean size (0.14 eV without RPBE)", "signs": "too near zero to tell"}, "rates": {"about": "By transition-state theory, at kT/h over the highest in free energy of the top and the two sides, with no tunnelling, diffusion or count of equivalent paths. Where two fragments meet, a constant is per site, and is to be multiplied by both coverages. The adsorbate's atoms vibrate harmonically on a rigid slab, with imaginary modes and those under 50 cm⁻¹ raised to that, which understates the entropy of what is loosely bound.", "°C": [200, 300, 400], "forward": {"rev-vdW-DF2_zero_point_change_to_the_top_eV": -0.17, "rev-vdW-DF2_prefactor_over_the_top_at_300_°C_per_s": "2.3e+14", "log10_rate_constant_per_s": {"rev-vdW-DF2": [8.7, 9.8, 10.6], "r²SCAN+rVV10": [8.8, 9.9, 10.6], "optB88-vdW": [8.0, 9.2, 10.1], "RPBE": [10.8, 11.5, 12.0], "range": [2.8, 2.3, 1.9], "range_without_RPBE": [0.8, 0.7, 0.5]}}, "backward": {"rev-vdW-DF2_zero_point_change_to_the_top_eV": -0.03, "rev-vdW-DF2_prefactor_over_the_top_at_300_°C_per_s": "1.4e+13", "log10_rate_constant_per_s": {"rev-vdW-DF2": [5.4, 6.8, 7.8], "r²SCAN+rVV10": [4.6, 6.1, 7.2], "optB88-vdW": [5.3, 6.8, 7.7], "RPBE": [5.7, 7.0, 8.0], "range": [1.1, 0.9, 0.8], "range_without_RPBE": [0.8, 0.7, 0.6]}}}, "in_rev-vdW-DF2": {"apart": {"CH3NCH*": "C to 2 Ru; N to 1 Al and 1 Ru", "CH3NC*": "C to 2 Ru; N to 1 Ru", "H*": "H to 2 Ru"}, "along_the_path": {"before": {"eV_against_the_top_on_the_structures_mesh": -0.47, "parting_C1–H2_Å": 1.11, "bonded": "C to 1 Ru; N to 1 Ru"}, "top": {"eV_against_the_top_on_the_structures_mesh": 0.0, "parting_C1–H2_Å": 1.41, "bonded": "C to 2 Ru; H to 1 Ru; N to 1 Ru"}, "after": {"eV_against_the_top_on_the_structures_mesh": -0.79, "parting_C1–H2_Å": 2.88, "bonded": "C to 2 Ru; H to 2 Ru; N to 1 Ru"}}, "at_the_top": {"bonds_to_the_slab_Å": {"C1–Ru(s)": [1.9, 2.17], "H2–Ru(s)": [1.74], "N3–Ru(s)": [2.21]}, "own_bonds_Å": {"C1–N3": 1.25, "N3–C4": 1.44, "C4–H5": 1.1, "C4–H6": 1.1, "C4–H7": 1.1}, "bader_charge_e": -0.43, "bader_charges_e": {"C1": 0.34, "H2": -0.01, "N3": -1.26, "C4": 0.39, "H5": 0.04, "H6": 0.04, "H7": 0.03}, "work_function_eV": {"clean": 4.91, "with_it": 4.12}, "d_band_centre_of_the_bonded_atoms_when_clean_eV": -0.83, "largest_move_of_a_slab_atom_Å": 0.22, "wavenumbers_cm-1": "654i 12i 89 103 122 279 304 311 331 642 974 1086 1099 1382 1418 1440 1683 1723 2928 2997 3005", "structure_Å": "C1 0.00 0.00 1.54; H2 0.77 1.12 1.93; N3 -0.60 -0.84 2.24; C4 -0.77 -1.12 3.64; H5 -0.39 -2.13 3.87; H6 -1.84 -1.10 3.89; H7 -0.23 -0.38 4.26; Ru(s) 0.76 1.09 0.19; Ru(s) -0.96 -1.32 0.12"}}, "run_times": ["a search for a fragment's poses with the learned potential PET-MAD (71 atoms): 275 s on 16 vCPUs (Intel Xeon).", "a search for a step's saddles with the learned potential PET-MAD (71 atoms): 516 s on 16 vCPUs (Intel Xeon).", "rev-vdW-DF2 search for a saddle and its ends in our DFT code, with the learned potential PET-MAD choosing the steps, 2 runs (71 atoms): 322 to 563 s each on 16 vCPUs (AMD EPYC, Intel Xeon).", "rev-vdW-DF2 relaxation of a slab in our DFT code (64 atoms): 22 s on 16 vCPUs (AMD EPYC).", "rev-vdW-DF2 single point on a slab in our DFT code, with a search for lower electronic states, 3 runs (64 to 71 atoms): 40 to 566 s each on 16 vCPUs (Intel Xeon).", "r²SCAN+rVV10 single point on a slab in our DFT code, with a search for lower electronic states, 2 runs (64 to 71 atoms): 60 to 98 s each on 16 vCPUs (AMD EPYC).", "optB88-vdW single point on a slab in our DFT code, with a search for lower electronic states, 2 runs (64 to 71 atoms): 60 to 61 s each on 16 vCPUs (Intel Xeon).", "RPBE single point on a slab in our DFT code, with a search for lower electronic states, 2 runs (64 to 71 atoms): 22 to 51 s each on 16 vCPUs (Intel Xeon).", "searches for saddles and their ends with a learned potential, and not DFT (71 atoms): 14 s on one shared H100.", "rev-vdW-DF2 force constants of an adsorbate by finite differences in our DFT code, 2 runs (71 atoms): 193 to 681 s each on 16 vCPUs (AMD EPYC, Intel Xeon)."]}